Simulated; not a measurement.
{"formula": "BaSr2MoN4", "space_group": "Pmn2_1", "property": "lattice thermal conductivity", "of": {"temperature_K": 300}, "method": {"name": "harmonic phonons by finite displacements in r²SCAN", "program": "Our DFT code for the forces and phonopy 4.13 for the interpolation, with our own scripts for the force constants and sums", "known_error": "In our tests of r²SCAN, 11 of 136 crystals with a measured structure had an imaginary mode, and in 7 crystals whose lowest mode was at 20i to 73i cm⁻¹, VASP's lay within 9 cm⁻¹ of it."}, "notes": ["Wavevectors q are in the reciprocal axes of the conventional cell.", "The remaining notes are on the crystal's structure and ground state.", "The gap in r²SCAN is typically 20 to 30% too narrow, by our tests."], "caution": "Some of these results are doubtful; see the notes after them.", "values": {"conductivity_W_per_m_K": null}, "structure": {"cell": {"a": 8.164, "b": 6.76, "c": 5.87}, "sites": [["Ba", "2a", 0, 0.1466, 0], ["Sr", "4b", 0.2439, 0.3244, 0.4931], ["Mo", "2a", 0, 0.8122, 0.4666], ["N", "2a", 0, 0.0862, 0.5237], ["N", "2a", 0, 0.7944, 0.1519], ["N", "4b", 0.1937, 0.6887, 0.5668]], "relaxed_in": "r²SCAN", "starting_structure": "a calculated one from the Alexandria database"}, "ground_state": {"method": "r²SCAN", "program": "our DFT code", "energy_above_hull_meV_per_atom": 80, "magnetic_order": "none"}, "notes_on_the_results": {"notes": ["No conductivity was calculated, since the Boltzmann equation needs every phonon to be real.", "There are imaginary modes at 2 of the 8 wavevectors that were calculated. The lowest calculated mode is 36i cm⁻¹ at q = (0, 1/2, 0). It has 43% of its kinetic energy on Ba, 42% on Sr and 16% on N. N moves furthest. So the crystal would distort at 0 K, unless zero-point motion prevents it. Heat can make such a structure stable, which harmonic phonons can't show."]}, "run_times": {"this_property": ["Our DFT code, r²SCAN single point (16 atoms, 64 k-points): 33 s on 4 vCPUs (Intel Xeon).", "Our DFT code, r²SCAN single point, 118 runs: from 7 s (16 atoms, 64 k-points) to 54 s (32 atoms, 32 k-points) on 16 vCPUs, summing to 39 min.", "Our DFT code, r²SCAN DFPT permittivity and Born charges with their ground state (16 atoms, 48 k-points, further k-points of its own for the field's response): 17 s on 16 vCPUs (AMD EPYC).", "phonopy, phonon spectrum and thermal properties from given force constants (16 atoms): 6 s on 4 vCPUs (Intel Xeon).", "phonopy, phonon density of states from given force constants (16 atoms): 2 s on 4 vCPUs (Intel Xeon).", "Together these used 11 vCPU-hours."]}}